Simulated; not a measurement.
{"formula": "Ba2SrCu", "space_group": "Cmcm", "property": "magnetic ground state among collinear orders", "method": {"name": "r²SCAN+rVV10", "program": "dft", "known_error": "On metals with no moment on V to Ni or in an f shell in our tests, it told rightly whether a magnet has a net moment or is an antiferromagnet in 4 of 7, gave moments to 7 of 18 that have no magnetic order, and made weak magnets' moments several times too large. Its competing phases and elements may have used any of our builds. Put on one zero, their energies agreed within 0.13 meV per atom in nine of ten, but about one magnetic run in fifty ended in another state."}, "notes": ["The moments are spins alone, and a site's is that within a sphere whose radius is about 0.4 of its atom's shortest bond.", "The polarisation is averaged over about 0.1 eV.", "r²SCAN+rVV10 can give a metal moments that are too large, or that the real one lacks, and can choose the wrong order."], "caution": "Some of these results are doubtful; see the notes after them.", "structure": {"cell": {"a": 4.34, "b": 14.344, "c": 11.364}, "sites": [["Ba", "8f", 0, 0.1394, 0.0755], ["Sr", "4c", 0, 0.4056, 0.25], ["Cu", "4c", 0, 0.7481, 0.25]], "relaxed_in": "r²SCAN+rVV10", "starting_structure": "a calculated one from the Alexandria database"}, "values": {"magnetic_order": "ferromagnetic", "kind_of_order_is_decided_in_this_method": false, "net_moment_μB_per_formula_unit": 0.3, "magnetisation_T": 0.02, "site_moments_μB": {"Sr": 0.03}, "spin_polarisation_at_fermi_level_percent": 39, "list_of_orders": [{"order": "parallel spins", "energy_meV_per_magnetic_atom": 0}, {"order": "no moments", "energy_meV_per_magnetic_atom": 42}]}, "ground_state": {"method": "r²SCAN+rVV10", "program": "dft", "energy_above_hull_meV_per_atom": 85}, "notes_on_the_results": {"notes": ["By their coarse meshes of k-points, the list's energies can be several meV off.", "The magnetic order is undecided, since no order with opposed spins was tried. The values are for parallel spins.", "This is the lowest state found from two collinear starts. The list's distances and energies, per Cu, are from rougher runs with fewer k-points, on the structure relaxed from parallel spins. With the two compared states relaxed and with the full k-points, the best other state lies 39 meV per Cu higher. Most of the moment lies outside the spheres of the atoms that count as magnetic, so these energies aren't couplings between those atoms' spins."]}}